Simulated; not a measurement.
{"formula": "C11H11N3O7", "space_group": "P-1", "property": "electric field gradients and quadrupole couplings", "method": {"name": "r²SCAN+rVV10", "program": "dft", "known_error": "In our tests on 74 crystals, 83 quadrupole couplings of various elements lay typically 10% from the measured ones, and within 25% four times in five, though small ones can be far off."}, "notes": ["The gradients are for atoms at rest. Vzz is the tensor's principal value of largest size. A coupling is the size of eQVzz/h, for the isotope's tabulated quadrupole moment Q (Stone, IAEA, INDC(NDS)-0833, 2021). A site's number counts its element's sites in the structure's order.", "Our tests had no ²H, and no ¹⁴N in a molecule. Where water or a CH₃, NH₃ or NH₄ group turns, a measured coupling is an average, and can be far smaller.", "The remaining notes are on the crystal's structure and ground state.", "In a crystal of molecules, the gap in r²SCAN+rVV10 was typically 35 to 45% narrower than by G₀W₀ in our tests."], "caution": "Some of these results are doubtful; see the notes after them.", "structure": {"cell": {"a": 4.883, "b": 9.974, "c": 12.72, "alpha": 93.43, "beta": 101.84, "gamma": 95.11}, "sites": [["C", "2i", 0.06, 0.2709, 0.3675], ["C", "2i", 0.121, 0.728, 0.5513], ["C", "2i", 0.0984, 0.3172, 0.7809], ["C", "2i", 0.1583, 0.052, 0.8828], ["C", "2i", 0.1888, 0.1557, 0.3473], ["C", "2i", 0.251, 0.3772, 0.2429], ["C", "2i", 0.2421, 0.204, 0.7424], ["C", "2i", 0.2705, 0.0868, 0.7881], ["C", "2i", 0.2815, 0.3967, 0.8785], ["C", "2i", 0.3723, 0.2605, 0.2199], ["C", "2i", 0.3919, 0.232, 0.6536], ["H", "2i", 0.0965, 0.7184, 0.1956], ["H", "2i", 0.0502, 0.388, 0.7189], ["H", "2i", 0.1164, 0.9095, 0.9735], ["H", "2i", 0.165, 0.0678, 0.3921], ["H", "2i", 0.218, 0.5378, 0.5821], ["H", "2i", 0.2808, 0.4671, 0.2012], ["H", "2i", 0.2855, 0.5425, 0.985], ["H", "2i", 0.3682, 0.6141, 0.4821], ["H", "2i", 0.363, 0.8438, 0.4324], ["H", "2i", 0.3885, 0.0122, 0.7569], ["H", "2i", 0.4965, 0.2559, 0.1582], ["O", "2i", 0.0344, 0.1287, 0.932], ["O", "2i", 0.1484, 0.8296, 0.5005], ["O", "2i", 0.157, 0.4919, 0.9187], ["O", "2i", 0.2068, 0.9297, 0.9106], ["O", "2i", 0.4086, 0.3454, 0.62], ["O", "2i", 0.491, 0.87, 0.3803], ["O", "2i", 0.4744, 0.6254, 0.0851], ["N", "2i", 0.0915, 0.382, 0.3158], ["N", "2i", 0.2455, 0.6172, 0.538], ["N", "2i", 0.3428, 0.1503, 0.2722]], "relaxed_in": "r²SCAN+rVV10", "starting_structure": "a measured one from the Crystallography Open Database"}, "values": {"sites": {"C1": {"Vzz_1e21_V_per_m2": 2.33, "asymmetry": 0.59}, "C2": {"Vzz_1e21_V_per_m2": 3.62, "asymmetry": 0.35}, "C3": {"Vzz_1e21_V_per_m2": 1.3, "asymmetry": 0.92}, "C4": {"Vzz_1e21_V_per_m2": 3.65, "asymmetry": 0.83}, "C5": {"Vzz_1e21_V_per_m2": 3.5, "asymmetry": 0.58}, "C6": {"Vzz_1e21_V_per_m2": 3.32, "asymmetry": 0.64}, "C7": {"Vzz_1e21_V_per_m2": 3.05, "asymmetry": 0.57}, "C8": {"Vzz_1e21_V_per_m2": 3.32, "asymmetry": 0.66}, "C9": {"Vzz_1e21_V_per_m2": 4.09, "asymmetry": 0.72}, "C10": {"Vzz_1e21_V_per_m2": 3.36, "asymmetry": 0.51}, "C11": {"Vzz_1e21_V_per_m2": 3.69, "asymmetry": 0.69}, "H1": {"Vzz_1e21_V_per_m2": 2.71, "asymmetry": 0.05, "isotope": "2H", "quadrupole_coupling_size_MHz": 0.187, "highest_NQR_line_MHz": 0.143}, "H2": {"Vzz_1e21_V_per_m2": 2.62, "asymmetry": 0.05, "isotope": "2H", "quadrupole_coupling_size_MHz": 0.181, "highest_NQR_line_MHz": 0.138}, "H3": {"Vzz_1e21_V_per_m2": 2.32, "asymmetry": 0.15, "isotope": "2H", "quadrupole_coupling_size_MHz": 0.16, "highest_NQR_line_MHz": 0.126}, "H4": {"Vzz_1e21_V_per_m2": 2.76, "asymmetry": 0.04, "isotope": "2H", "quadrupole_coupling_size_MHz": 0.191, "highest_NQR_line_MHz": 0.145}, "H5": {"Vzz_1e21_V_per_m2": 3.49, "asymmetry": 0.14, "isotope": "2H", "quadrupole_coupling_size_MHz": 0.241, "highest_NQR_line_MHz": 0.189}, "H6": {"Vzz_1e21_V_per_m2": 2.78, "asymmetry": 0.09, "isotope": "2H", "quadrupole_coupling_size_MHz": 0.192, "highest_NQR_line_MHz": 0.148}, "H7": {"Vzz_1e21_V_per_m2": 2.14, "asymmetry": 0.16, "isotope": "2H", "quadrupole_coupling_size_MHz": 0.148, "highest_NQR_line_MHz": 0.117}, "H8": {"Vzz_1e21_V_per_m2": 3.07, "asymmetry": 0.18, "isotope": "2H", "quadrupole_coupling_size_MHz": 0.212, "highest_NQR_line_MHz": 0.169}, "H9": {"Vzz_1e21_V_per_m2": 1.85, "asymmetry": 0.17, "isotope": "2H", "quadrupole_coupling_size_MHz": 0.128, "highest_NQR_line_MHz": 0.102}, "H10": {"Vzz_1e21_V_per_m2": 2.56, "asymmetry": 0.06, "isotope": "2H", "quadrupole_coupling_size_MHz": 0.177, "highest_NQR_line_MHz": 0.135}, "H11": {"Vzz_1e21_V_per_m2": 2.75, "asymmetry": 0.06, "isotope": "2H", "quadrupole_coupling_size_MHz": 0.19, "highest_NQR_line_MHz": 0.146}, "O1": {"Vzz_1e21_V_per_m2": -13.6, "asymmetry": 0.34, "isotope": "17O", "quadrupole_coupling_size_MHz": 8.41, "highest_NQR_line_MHz": 2.47}, "O2": {"Vzz_1e21_V_per_m2": -12.5, "asymmetry": 0.66, "isotope": "17O", "quadrupole_coupling_size_MHz": 7.76, "highest_NQR_line_MHz": 2.17}, "O3": {"Vzz_1e21_V_per_m2": 12.3, "asymmetry": 0.1, "isotope": "17O", "quadrupole_coupling_size_MHz": 7.63, "highest_NQR_line_MHz": 2.29}, "O4": {"Vzz_1e21_V_per_m2": 12.1, "asymmetry": 0.18, "isotope": "17O", "quadrupole_coupling_size_MHz": 7.5, "highest_NQR_line_MHz": 2.23}, "O5": {"Vzz_1e21_V_per_m2": -14.0, "asymmetry": 0.25, "isotope": "17O", "quadrupole_coupling_size_MHz": 8.68, "highest_NQR_line_MHz": 2.57}, "O6": {"Vzz_1e21_V_per_m2": 12.4, "asymmetry": 0.14, "isotope": "17O", "quadrupole_coupling_size_MHz": 7.69, "highest_NQR_line_MHz": 2.3}, "O7": {"Vzz_1e21_V_per_m2": -13.1, "asymmetry": 0.35, "isotope": "17O", "quadrupole_coupling_size_MHz": 8.08, "highest_NQR_line_MHz": 2.37}, "N1": {"Vzz_1e21_V_per_m2": -10.2, "asymmetry": 0.46, "Vzz_axis": "at 57° to its shortest bond (to C)", "isotope": "14N", "quadrupole_coupling_size_MHz": 5.05, "highest_NQR_line_MHz": 4.37}, "N2": {"Vzz_1e21_V_per_m2": -5.96, "asymmetry": 0.29, "Vzz_axis": "at 90° to the line to its nearest atom, an H", "isotope": "14N", "quadrupole_coupling_size_MHz": 2.94, "highest_NQR_line_MHz": 2.42}, "N3": {"Vzz_1e21_V_per_m2": -10.7, "asymmetry": 0.47, "Vzz_axis": "at 58° to its shortest bond (to C)", "isotope": "14N", "quadrupole_coupling_size_MHz": 5.28, "highest_NQR_line_MHz": 4.59}}}, "ground_state": {"method": "r²SCAN+rVV10", "program": "dft", "energy_above_hull_meV_per_atom": 204, "magnetic_order": "none"}, "notes_on_the_results": {"notes": ["By Löwdin's projections, N1's p orbital along the axis of Vzz holds 1.62 electrons, and the two across it 1.12 each on average; N2's p orbital along the axis of Vzz holds 1.61 electrons, and the two across it 1.30 each on average; N3's p orbital along the axis of Vzz holds 1.62 electrons, and the two across it 1.11 each on average. These counts move charge from anions to cations, so they compare only between sites with like neighbours, and to about 0.03 electron. In our tests such counts followed large changes of a gradient, but not always those of about 10%.", "Where the asymmetry is near 1, Vzz's sign and axis say little.", "The remaining notes are on the crystal's structure and ground state.", "Its volume ends 7% smaller than in the measured structure from which it began. The calculation leaves out thermal and zero-point expansion."]}, "run_times": {"this_property": ["r²SCAN+rVV10 single point with electric field gradients (64 atoms, 80 k-points): 23 s on 16 vCPUs (AMD EPYC).", "r²SCAN+rVV10 single point (64 atoms, 80 k-points): 23 s on 16 vCPUs (AMD EPYC).", "Together these used 12 vCPU-minutes."]}}